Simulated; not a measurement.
{"formula": "Ag2CdGeO4", "space_group": "I-4", "property": "surface energy and work function", "of": {"face": "(1 0 3)", "terminations": ["half a plane of O, with Ag at 0.30 Å, half a plane of O at 0.64 Å and Ag at 0.80 Å beneath it as cut", "half a plane of O, with half a plane of O at 0.71 Å and Cd at 0.83 Å beneath it as cut"]}, "method": {"name": "r²SCAN on a slab", "program": "dft"}, "notes": ["The cut isn't flat, but goes round some atoms.", "The cut breaks 16.0 Ag–O (2.35 to 2.56 Å), 5.3 Ag–Cd (3.16 Å) and 5.3 Cd–O (2.20 Å) bonds per nm², besides 3.6 Ag–O (2.96 Å) contacts, for the two new faces together.", "The slab's two sides differ, so its energy and stress are their means, and any pair of numbers is in the order of the terminations.", "The slab is bare and stoichiometric. A learned potential (PET-OMat) chose its cut and starting positions, from which r²SCAN relaxed it, with its middle held.", "The remaining notes are on the crystal's structure and ground state.", "r²SCAN puts Cu's and Ag's filled d levels too high, so such a compound's gap is typically 0.8 to 1.5 eV too narrow, and can close."], "caution": "Some of these results are doubtful; see the notes after them.", "structure": {"cell": {"a": 5.94, "c": 6.317}, "sites": [["Ag", "2a", 0, 0, 0], ["Ag", "2c", 0, 0.5, 0.25], ["Cd", "2b", 0, 0, 0.5], ["Ge", "2d", 0, 0.5, 0.75], ["O", "8g", 0.1602, 0.3208, 0.5863]], "relaxed_in": "r²SCAN", "starting_structure": "a calculated one from the Alexandria database", "slab": {"atoms": 48, "thickness_A": 11.9, "surface_cell": {"a": 5.94, "b": 9.91, "gamma": 72.6}}}, "values": {"mean_surface_energy_J_per_m2": null, "work_function_eV": null}, "ground_state": {"method": "r²SCAN", "program": "dft", "energy_above_hull_meV_per_atom": 72, "magnetic_order": "none"}, "notes_on_the_results": {"notes": ["More than 3.5 Å below the face, neighbouring atoms move 0.7 Å against each other as the slab relaxes, so it may no longer be a piece of this crystal. So its figures are unreliable, and none is given as a value."], "on_the_method": {"known_error": "None applies, since it gives no value."}}, "run_times": {"this_property": ["The learned potential PET-OMat, first guess at the structure, which DFT may not use (8 atoms): 10 s on 4 vCPUs (Intel Xeon).", "The learned potential PET-OMat, screening and relaxations of candidate slabs, 4 runs (at most 112 atoms): from 2.0 min (1 face) to 11 min (12 faces) on 16 vCPUs (AMD EPYC), summing to 20 min.", "r²SCAN relaxation in a fixed cell (48 atoms, 28 k-points, cell with vacuum, 6 steps): 8 s on one H100 GPU.", "r²SCAN single point (48 atoms, 60 k-points, cell with vacuum): 2.1 min on 16 vCPUs (AMD EPYC).", "r²SCAN single point (8 atoms, 2,100 k-points): 2.3 min on 4 vCPUs (Intel Xeon 6975P-C).", "r²SCAN single point with band energies, 2 runs (48 atoms, cell with vacuum): 1.8 min (63 k-points, bands at 16 k-points) and 2.8 min (60 k-points, bands at 22 k-points) on 16 vCPUs (AMD EPYC).", "r²SCAN relaxation in a fixed cell, 3 runs (48 atoms, cell with vacuum): from 94 s (30 k-points, 6 steps) to 2.4 min (28 k-points, 6 steps) on 16 vCPUs (AMD EPYC), summing to 5.8 min.", "r²SCAN single point, 5 runs: from 49 s (8 atoms, 1,980 k-points) to 2.4 min (48 atoms, 60 k-points, cell with vacuum) on 16 vCPUs (AMD EPYC), summing to 8.0 min.", "Together these used 11 vCPU-hours and 8 s of an H100.", "These runs were for 4 cuts of its faces together."]}}